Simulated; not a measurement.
{"formula": "Y2CoIr3", "space_group": "R-3m", "property": "electron–phonon coupling and superconductivity", "method": {"name": "An attempt at harmonic phonons and their coupling to the electrons by linear response in r²SCAN, without spin–orbit coupling, and then at the isotropic Eliashberg equations, with an assumed μ* of 0.13, the conventional value (arXiv:cond-mat/9604124), which we take at the phonons' root mean square energy", "program": "dft", "known_error": "In our tests on 39 superconductors it gave 0.3 to 5.5 times the measured transition temperature, and typically 1.3 times, on 20 its λ was typically 1.5 times the value inferred from experiment, and a few metals that hardly superconduct, or don't, got transitions of up to 12 K."}, "notes": ["With an eighth of the points on the mesh for the Fermi surface, λ comes out within 1%. The full mesh's density of states is within 3% of the converged one. The phonons' own mesh wasn't refined. At q = (0, 0, 1.5) and q = (0.5, 0, 0.5) in the reciprocal axes of the cell that is given, where a distortion would double the primitive cell, the phonons are merely interpolated, so an instability there could be missed.", "Spin–orbit coupling is left out, which may matter with Ir.", "The remaining notes are on the crystal's structure and ground state.", "r²SCAN can give a metal moments that are too large, or that the real one lacks, and can choose the wrong order."], "caution": "Some of these results are doubtful; see the notes after them.", "values": {"electron_phonon_coupling_lambda": null, "superconducting_temperature_K": null}, "structure": {"cell": {"a": 5.405, "c": 12.28}, "sites": [["Y", "6c", 0, 0, 0.3733], ["Co", "3a", 0, 0, 0], ["Ir", "9d", 0.5, 0, 0.5]], "relaxed_in": "r²SCAN", "starting_structure": "a guess, made by putting other elements into another crystal's structure, and relaxing or resizing it with learned potentials"}, "ground_state": {"method": "r²SCAN", "program": "dft", "energy_above_hull_meV_per_atom": 0, "magnetic_order": "antiferromagnetic"}, "notes_on_the_results": {"notes": ["No value is given. The ground state has moments, which a run in PBEsol didn't keep, and this calculation is of the crystal without them.", "The run's numbers follow all the same. They may be far off.", "The DFT code relaxed the crystal again in r²SCAN, where its volume is 1.3% smaller. Linear response gave its harmonic phonons and their coupling to the electrons, on a mesh that stands for a supercell 12 Å wide. The electrons' smearing of 0.4 eV, with which the phonons were calculated, can hide a weak charge-density wave. For the sums over the Fermi surface, the phonons and their coupling were interpolated onto a much denser mesh.", "Coupling: λ = 0.29, with 0.56 states per eV per atom at r²SCAN's Fermi level. The phonons that couple have a logarithmic mean of 13.8 meV and a root mean square of 15.5 meV, so λ⟨ω²⟩ = 69 meV². That product goes inversely as the mass of the atoms that move, so it weighs light atoms most, and compares the strength of scattering only between crystals of like masses. The highest phonon is 32.7 meV.", "Phonons under 13.9 meV give half of λ. By wavevector, the 36% of the zone that couples most strongly gives half. The three lowest of the 18 branches give 17%. By the atoms that move, Y gives 0.07, Co gives 0.05 and Ir gives 0.17.", "Transition: the isotropic Eliashberg equations give none down to 0.1 K with an assumed repulsion of μ* = 0.13, or even 0.10.", "The coupling makes the electrons 1 + λ = 1.29 times as heavy, and with that their heat capacity over the temperature is γ = 10.27 mJ/(mol K²) per formula unit. The bands alone give a plasma energy of E = 2.5 eV and a Fermi speed of v = 0.27 × 10⁶ m/s, in the mean over directions. With no isotropic transition, no gap, penetration depth or coherence length is given.", "The remaining notes are on the crystal's structure and ground state.", "In its magnetic order, a distortion strains the crystal by up to 0.3%, which is averaged out in the structure that is given."]}, "run_times": {"this_property": ["r²SCAN single point, 2 runs (6 atoms): 7 s (108 k-points) and 17 s (1,024 k-points) on 4 vCPUs (Intel Xeon).", "r²SCAN relaxation (6 atoms, 7×7×7 k-mesh, 5 steps): 17 s on 4 vCPUs (Intel Xeon).", "r²SCAN DFPT electron–phonon coupling with its ground state, Boltzmann resistivity and Eliashberg equations (6 atoms, 432 k-points, 16-point q-mesh, 8,192-point fine k- and q-mesh): 20 min on 60 vCPUs (Intel Xeon).", "Together these used 20 vCPU-hours."]}}